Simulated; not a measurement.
{"formula": "C4H10Cl4O2W", "space_group": "Cc", "property": "refractive index and optical absorption", "method": {"name": "r²SCAN+rVV10 by independent particles, moved to HSE06's gap, without excitons, local fields, phonons or spin–orbit coupling", "program": "dft", "known_error": "We have no test on magnets, and in our tests on 54 other crystals with direct gaps over 1.2 eV, it missed the refractive index measured below the gap by 3% on average."}, "notes": ["Spin–orbit coupling, which is left out, may change the gap and this spectrum.", "The onsets share the error of HSE06's gap. In our one test on a magnet of a 4d or 5d metal HSE06's gap was about 2 eV wider than the measured one, and in 44 magnetic insulators of 3d metals it missed by 0.7 eV on average.", "Coordinates of k are in the reciprocal axes of the conventional cell.", "The remaining notes are on the crystal's structure and ground state.", "Without a U, the gap in r²SCAN+rVV10 of a compound with moments on an open d shell can be several times too narrow.", "The magnetic orders were compared without spin–orbit coupling, which is strong on W, and can change which is lowest.", "r²SCAN+rVV10 can choose the wrong magnetic order, or give one to a crystal that really has none."], "caution": "Some of these results are doubtful; see the notes after them.", "structure": {"cell": {"a": 8.067, "b": 11.187, "c": 11.489, "beta": 89.55}, "sites": [["W", "4a", -0.0001, 0.23, 0.0021], ["H", "4a", 0.0095, 0.3128, 0.4986], ["H", "4a", 0.082, 0.1132, 0.4011], ["H", "4a", 0.1065, 0.2068, 0.5925], ["H", "4a", 0.1088, 0.4664, 0.623], ["H", "4a", 0.1733, 0.2397, 0.33], ["H", "4a", 0.2133, 0.3588, 0.7135], ["H", "4a", 0.2841, 0.0184, 0.8463], ["H", "4a", 0.3262, 0.4791, 0.6472], ["H", "4a", 0.3888, 0.0932, 0.2615], ["H", "4a", 0.4983, 0.015, 0.3732], ["C", "4a", 0.1224, 0.2619, 0.5145], ["C", "4a", 0.1682, 0.1878, 0.4104], ["C", "4a", 0.2234, 0.4174, 0.6378], ["C", "4a", 0.3792, 0.9493, 0.8467], ["O", "4a", 0.2571, 0.3455, 0.5353], ["O", "4a", 0.332, 0.1395, 0.4322], ["Cl", "4a", 0.1513, 0.0743, 0.0816], ["Cl", "4a", 0.2378, 0.3386, 0.9584], ["Cl", "4a", 0.4497, 0.1731, 0.6797], ["Cl", "4a", 0.478, 0.3588, 0.3179]], "relaxed_in": "r²SCAN+rVV10", "starting_structure": "a measured one from the Crystallography Open Database"}, "values": {"refractive_index_at_long_wavelengths": 1.76, "electronic_permittivity": 3.09, "refractive_index_at_589_nm": 1.7, "refractive_index_at_589_nm_by_polarisation": {"along b": 1.67, "at 39° from c": 1.71, "at 40° from a": 1.73}, "birefringence_at_long_wavelengths": 0.069, "birefringence_at_589_nm": 0.061, "abbe_number": null, "onset_of_direct_absorption_at_1_per_μm_eV": 1.6, "onset_above_band_gap_eV": 0.01, "onset_of_direct_absorption_at_10_per_μm_eV": 4.29, "direct_absorption_at_589_nm_per_μm": 0.24, "efficiency_of_an_ideal_solar_cell_0.5_μm_thick_by_direct_absorption_percent": 7.7}, "ground_state": {"method": "r²SCAN+rVV10", "program": "dft", "energy_above_hull_meV_per_atom": 163, "magnetic_order": "ferromagnetic", "kind_of_order_is_decided_in_this_method": false}, "notes_on_the_results": {"notes": ["Every transition is moved up by 1.06 eV, which makes the least direct gap 1.60 eV, as in HSE06. That is also its band gap, to within 0.02 eV.", "The transition across r²SCAN+rVV10's least direct gap, at the zone-boundary point k = (0.5, 0.5, 0), is forbidden or nearly so: its Kane energy 2|p|²/m is under 0.01 eV. No transition at that point up to 3.0 eV higher has a mean Kane energy of 1 eV.", "The polarisations' onsets lie close together: their spread, from where one reaches 1 per μm to where all do, is 0.01 eV.", "Up to 9 eV, the mean ε₂, smoothed by 0.1 eV, has peaks of 1.6 at 5.0 eV, 1.8 at 5.6 eV, 0.90 at 6.6 eV and 1.6 at 7.9 eV.", "Light of 589 nm lies above the direct gap, so the index there is the real part of a complex one, which we haven't tested and which can change fast with the wavelength. The mean index rises by 0.0259 from 656 to 486 nm, for an Abbe number of 27.3, which doesn't count, since the crystal absorbs at or near those wavelengths.", "Sunlight (AM1.5G) offers 25.9 mA/cm² above the band gap of 1.59 eV, of which a film 500 nm thick on a mirror, with no reflection at its front, absorbs 6.7. With only the radiative loss of a perfect absorber with that gap, a film's efficiency would be 7.7%. That is as uncertain as the absorption near the edge.", "The shift exceeds the gap that it corrects, so the strength of the absorption near the edge is uncertain. Where that absorption is strong, the index is uncertain too, even at long wavelengths. In a magnet one shift for all transitions is crude, and those within an ion's own shell, which colour many such crystals, are missing. If p, d or f levels of W form a band edge, spin–orbit coupling mixes them, which can brighten a weak or forbidden transition, though not one that parity forbids.", "The remaining notes are on the crystal's structure and ground state.", "The magnetic order is undecided, since the lowest states are too close to rank with confidence."]}, "run_times": {"this_property": ["HSE06 single point with band energies (42 atoms, 18 k-points, bands at 4 k-points, spin-polarised): 2.1 min on 16 vCPUs (Intel Xeon).", "r²SCAN+rVV10 single point with independent-particle optics (42 atoms, 108 k-points, 208 bands, k·p interpolation between the k-points, spin-polarised): 4.2 min on 16 vCPUs (Intel Xeon).", "r²SCAN+rVV10 single point with independent-particle optics (42 atoms, 108 k-points, 1 k-point for the optics, 63 empty bands, spin-polarised): 3.4 min on 16 vCPUs (Intel Xeon).", "Together these used 2.6 vCPU-hours."]}}